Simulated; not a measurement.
{"formula": "FrYMnSe3", "space_group": "Cmcm", "property": "magnetocrystalline anisotropy and orbital moments", "method": {"name": "r²SCAN with spin–orbit coupling, in the projected form, by second variation", "program": "dft", "known_error": "On insulators with first-row d³ or high-spin d⁵ ions in our tests, it missed the measured anisotropy by up to 0.35 meV per magnetic atom. On eight of those in the DFT code, second variation missed by up to 0.13 meV, which was half of that crystal's measured value, and gave the wrong sign for one with a tiny anisotropy. r²SCAN has no unique form for spins that can tilt. On 60 random magnets with small cells, in the DFT code but with older PAW data and coarser k-meshes, the spin–orbit part in its multicollinear form, which we trust less, differed from the projected form's by a median of 21%, and had the other sign for 6. In the projected form, second variation came within 10% of self-consistent runs for 56 of the 58 of those that had both."}, "notes": ["In the calculated order, spins are opposed in all of the Mn–Mn pairs at 4.18 Å and in none at 5.67 Å. The real crystal's pattern can be another.", "With so heavy an element, second variation can be a third off a self-consistent result.", "The anisotropy is for 0 K, and includes the dipolar energy. We haven't tested the orbital moments against measurements.", "The remaining notes are on the crystal's structure and ground state.", "Nearly all the compounds of Fr from which the hull is built are copies of like elements' compounds, so a missing competing phase is likelier than usual.", "Without a U, the gap in r²SCAN+rVV10 of a compound with moments on an open d shell can be several times too narrow.", "r²SCAN+rVV10 can choose the wrong magnetic order, or give one to a crystal that really has none."], "values": {"anisotropy_constant_MJ_per_m3": 0.13, "anisotropy_energy_meV_per_magnetic_atom": 0.15, "easy_axis": "[0.05 1 0]", "hard_axis": "c", "direction_is_clear_of_the_known_error": false, "orbital_moments_μB": {"spins along [0.05 1 0]": {"Mn": 0.02}, "spins along [1 0 0]": {"Mn": 0.018}}}, "structure": {"cell": {"a": 4.178, "b": 16.089, "c": 11.035}, "sites": [["Fr", "4c", 0, 0.2606, 0.25], ["Y", "4a", 0, 0, 0], ["Mn", "4c", 0, 0.5407, 0.25], ["Se", "4c", 0, 0.9492, 0.25], ["Se", "8f", 0, 0.3828, 0.5545]], "relaxed_in": "r²SCAN+rVV10", "starting_structure": "a guess, made by putting other elements into another crystal's structure, with its cell estimated from like compounds, by learned potentials and a fit to DFT's volumes"}, "ground_state": {"method": "r²SCAN+rVV10", "program": "dft", "energy_above_hull_meV_per_atom": 0, "magnetic_order": "antiferromagnetic"}, "notes_on_the_results": {"notes": ["Spin–orbit coupling is added to the collinear state by second variation. In r²SCAN the spin moments within atomic spheres are Mn ±4.14 μB. Without spin–orbit coupling, and on a rough k-mesh, the gap is about 2.2 eV.", "The easiest direction comes out as [0.05 1 0]. Spins along [1 0 0] cost 0.154 meV per magnetic atom more, and along c, the hardest, 0.305. The barrier between the first two is K = 0.133 MJ/m³, to within about 0.001 from the k-points and their smearing. In our tests on insulators semilocal functionals have missed by as much as this K, so which direction is easiest is in some doubt. The order has less symmetry than the crystal, and this is for the domain whose spins are reversed by the shortest step along [1 −1 0] and kept by that along [110].", "In meV per magnetic atom, the energy along [1 0 0] less that along [0.05 1 0] is made of +0.108 from spin–orbit coupling in second variation and +0.046 from the dipolar fields between the atoms (without a sample's shape). Half the change in each element's spin–orbit energy is Fr +0.005, Y +0.001, Mn +0.051, Se +0.052. That splits what two elements cause together equally between them, and would add up to the first part if second order were exact.", "Orbital moments are means over a site's atoms, projected on orthogonalised (Löwdin) atomic orbitals, in second variation, and positive where parallel to the atom's spin.", "The dipolar part is summed over the spin density of the run without spin–orbit coupling. It leaves out each atom's field on itself, taking an atom to be all the points that lie nearest to it. With touching spheres as the atoms, it would be +0.048 meV per magnetic atom, in place of +0.046.", "In its projected form, r²SCAN sees the spin density only along the direction that is being tested, so a tilt of the spins away from that direction has no exchange field.", "The finest k-mesh has 96 points, with a smearing of 0.05 eV. The directions are compared by their free energies at that smearing. The PAW data and the cutoff, of 528 eV, are the defaults of the DFT code."]}, "run_times": {"this_property": ["r²SCAN single point (24 atoms, 12 k-points, spin-polarised): 18 s on 16 vCPUs (Intel Xeon).", "NumPy and SciPy, dipolar sum over the spin density: 21 s on 16 vCPUs (Intel Xeon).", "r²SCAN single point with force-theorem magnetic anisotropy, continued from the converged state, 2 runs (24 atoms, 12 k-points, spin-polarised): 59 s and 2.7 min (96-point k-mesh for the non-self-consistent bands) on 16 vCPUs (Intel Xeon).", "Together these used 69 vCPU-minutes."]}}